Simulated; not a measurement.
{"formula": "Au3Sn2Sb", "space_group": "C2/c", "property": "electric field gradients and quadrupole couplings", "method": {"name": "r²SCAN", "program": "dft", "known_error": "These runs use's own PAW data, which differ from the ground state's."}, "notes": ["The gradients are for atoms at rest. Vzz is the tensor's principal value of largest size. A coupling is the size of eQVzz/h, for the isotope's tabulated quadrupole moment Q (Stone, IAEA, INDC(NDS)-0833, 2021). A site's number counts its element's sites in the structure's order.", "Spin–orbit coupling is left out, which can move the gradients at and beside Au, Sn and Sb. In our tests it moved some heavy elements' by next to nothing, and Bi's in Bi₂Se₃ by over half."], "caution": "Some of these results are doubtful; see the notes after them.", "values": {"sites": {"Au1": {"Vzz_1e21_V_per_m2": 10.6, "asymmetry": 0.83, "Vzz_axis": "at 90° to its shortest bond (to Sb)", "isotope": "197Au", "quadrupole_coupling_size_MHz": 140, "highest_NQR_line_MHz": 77.6}, "Au2": {"Vzz_1e21_V_per_m2": 7.76, "asymmetry": 0.69, "Vzz_axis": "at 27° to its shortest bond (to Sn)", "isotope": "197Au", "quadrupole_coupling_size_MHz": 103, "highest_NQR_line_MHz": 55.2}, "Sn": {"Vzz_1e21_V_per_m2": -10.9, "asymmetry": 0.53}, "Sb": {"Vzz_1e21_V_per_m2": -17.3, "asymmetry": 0.77, "isotope": "121Sb", "quadrupole_coupling_size_MHz": 227, "highest_NQR_line_MHz": 62.5}}}, "structure": {"cell": {"a": 11.076, "b": 8.614, "c": 6.877, "beta": 112.34}, "sites": [["Au", "4e", 0, 0.1662, 0.25], ["Au", "8f", 0.1691, 0.3363, 0.0829], ["Sn", "8f", 0.1643, 0.0107, 0.0839], ["Sb", "4e", 0, 0.4856, 0.25]], "relaxed_in": "r²SCAN", "starting_structure": "a calculated one from the Alexandria database"}, "ground_state": {"method": "r²SCAN", "program": "dft", "energy_above_hull_meV_per_atom": 50, "magnetic_order": "none"}, "notes_on_the_results": {"notes": ["By Löwdin's projections in the DFT code, Au1's d orbitals hold 9.64 electrons, and dxy + dx²−y² − (dxz + dyz)/2 − dz² is −0.05, with z along the axis of Vzz; Au2's d orbitals hold 9.64 electrons, and dxy + dx²−y² − (dxz + dyz)/2 − dz² is −0.05, with z along the axis of Vzz. These counts move charge from anions to cations, so they compare only between sites with like neighbours, and to about 0.03 electron. A positive imbalance makes Vzz more positive, but uneven p orbitals, which aren't counted, often outweigh it.", "The gradient at Au1 and Au2 is less sure than the known error says. Those of linear gold(I) were 11 to 38% too small, and those of square-planar gold(III) up to 1.9 mm/s off, most of all where the measured one is near zero.", "At Sn and Sb, a coarser mesh of k-points may change the gradient by up to a quarter, or by 0.04 × 10²¹ V/m² where it is small.", "Where the asymmetry is near 1, Vzz's sign and axis say little."]}, "run_times": {"this_property": ["r²SCAN single point with electric field gradients (12 atoms, 600 k-points): 66 s on 16 vCPUs (Intel Xeon).", "r²SCAN single point with electric field gradients on a coarser k-mesh as a check (12 atoms, 288 k-points): 1.9 min on 4 vCPUs (Intel Xeon).", "r²SCAN single point (12 atoms, 288 k-points): 12 s on 16 vCPUs (AMD EPYC).", "Together these used 28 vCPU-minutes."]}}